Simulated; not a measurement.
{"formula": "PaMoO5", "space_group": "C2/c", "property": "a calculation that gave no result", "of": {"calculation": "an absorption spectrum", "settings": {"gap": "HSE06", "wavelength": 589, "thickness": 500}}, "method": {"name": "an absorption spectrum, for the crystal as relaxed in r²SCAN", "program": "dft"}, "notes": ["The remaining notes are on the crystal's structure and ground state.", "Few compounds of Pa have been made, so a missing competing phase is likelier than usual.", "r²SCAN can choose the wrong magnetic order, or give one to a crystal that really has none."], "caution": "The crystal's structure or ground state is in some doubt; see the notes after the results.", "structure": {"cell": {"a": 8.813, "b": 6.427, "c": 7.574, "beta": 115.43}, "sites": [["Pa", "4e", 0, 0.4536, 0.25], ["Mo", "4a", 0, 0, 0], ["O", "4e", 0, 0.0676, 0.25], ["O", "8f", 0.0122, 0.2977, 0.9687], ["O", "8f", 0.2453, 0.025, 0.626]], "relaxed_in": "r²SCAN", "starting_structure": "a calculated one from the Alexandria database"}, "ground_state": {"method": "r²SCAN", "program": "dft", "energy_above_hull_meV_per_atom": 57, "magnetic_order": "antiferromagnetic"}, "notes_on_the_results": {"notes": ["It was stopped before it finished.", "The remaining notes are on the crystal's structure and ground state.", "The crystal lies 57 meV per atom above another structure of this formula, one built by analogy with a form of UNbO₅, in space group Pcca.", "In its magnetic order, a distortion shifts atoms by up to 0.05 Å, which is averaged out in the structure that is given.", "Without a U, the gap in r²SCAN of a compound with moments on an open d shell can be several times too narrow."]}, "run_times": {"this_calculation": ["r²SCAN single point with independent-particle optics, unfinished (28 atoms, 288 k-points, 152 empty bands, spin-polarised): 5.0 h on 16 vCPUs (AMD EPYC)."]}}